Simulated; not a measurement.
{"material": "amorphous Nb₂O₅ on monolayer WS₂", "family": "amorphous insulators on monolayer channels", "design": {"channel": "WS2", "host": "Nb", "guest": null, "share": 0.4, "nitrogen": 0}, "what": "one periodic stack of amorphous Nb₂O₅ and monolayer WS₂, with two interfaces", "formula": "Nb32W12H8O84S24", "method": "A stack is periodic, with one perfect trigonal prismatic sheet of 12 formula units between the two faces of a film of the insulator. The film was melted and quenched alone by the learned potential PET-MAD, with every mass set to 25 u, and four hydrogens on each face, which extra anions balance (two H₂O in an oxide). Restraints kept it within 21 Å, the anions apart, and each hydrogen on an anion near its face. That potential, with D3's dispersion, laid the sheet on the film and set the stack's height. Then r²SCAN+rVV10 relaxed its atoms for up to about eight steps at Γ, and r²SCAN at one other k-point lined up the sheet and the film's middle by the potentials at their atoms. The insulator's edges are medians over 6 cells of the glass alone, which PET-MAD quenched and r²SCAN relaxed. They are from PBE0 with 1/ε∞ of exact exchange, in one snapshot of PET-MAD's zero-point and 300 K vibrations. The sheet is cut from the 2H crystal, as r²SCAN+rVV10 relaxes that. Its edges are the free sheet's in HSE06, each moved as spin–orbit coupling moves r²SCAN's. The code is our DFT code, but for the crystal, the spin–orbit shifts and the glass's ε∞, which are VASP's.", "check_against_measurements": {"summary": "This method failed its check, against 20 barriers for holes by photoemission on MoS₂ and WS₂ of one or more layers. A change of insulator was 1.31 eV off (root mean square), where 0.5 was allowed and predicting no change gives 1.28. The values were 1.0 eV off, and the worst, one each of TiO₂ and ZnO, 2.5 eV. Three changes of channel on silica were 0.95 eV off, against 0.57. Six conduction edges by internal photoemission were from 0.4 eV too low to 1.4 eV too high. These figures are from before hydrogen was tethered to the anions in the melt. The channel's gap, which the barrier for electrons subtracts, is unchecked, as are the density, the permittivity and the bonds.", "properties": {}}, "caveats": ["The barriers rest on the dipoles of the film's faces, which the potential and the assumed amount of hydrogen set, and the standard errors leave that out. The potential feels no long-range field, and nothing keeps a film unpolarised. So a stack's barriers are for the film's middle, between faces whose own can differ by 2 eV. An insulator that is grown on a sheet may meet it quite differently, and its screening of the sheet's gap isn't included.", "A stack has a gap if r²SCAN gives it over 0.3 eV at its one k-point. The others are averaged in, and the mean is unsound if they are the majority.", "By our own rule, a cell is partly crystallised if its cations' strongest Bragg peak is over half a perfect crystal's. Glassy ones have 0.15 to 0.4 of it, and some lie between.", "The hybrid's gaps of these glasses can miss those of real films by about 2 eV either way. Silica's is 9.9 eV against a measured 8.9 (Afanas'ev and Stesmans, 2000).", "The quick quench leaves defects in some films, such as molecules of water, or silicon with under four anions."], "this_stack": {"electron_barrier_ev": 0.14, "hole_barrier_ev": 3.039, "r2scan_gap_at_one_k_point_ev": 1.509}, "mean_of_all_stacks": {"electron_barrier_ev": -0.037, "hole_barrier_ev": 3.216, "percent_with_a_gap": 100.0}, "partly_crystallised": false, "strongest_bragg_peak_of_the_cations": 0.26, "closest_pair_across_without_hydrogen": {"atoms": "S–O", "angstrom": 2.94}, "hydrogens_on_no_anion": 0, "oxygens_with_two_or_more_hydrogens": 1, "quench_ps": 14.4, "structure_from_learned_potential": {"lattice_angstrom": [[10.97, 0.0, 0.0], [-5.485, 9.5, 0.0], [0.0, 0.0, 24.496]], "sites_fractional": [["W", 0.1689, 0.6761, 0.061], ["S", 0.8352, 0.3417, 0.9975], ["S", 0.8347, 0.342, 0.1244], ["W", 0.3365, 0.0089, 0.0605], ["S", 0.002, 0.6757, 0.9974], ["S", 0.0019, 0.6759, 0.1247], ["W", 0.1688, 0.1758, 0.0612], ["S", 0.8351, 0.8421, 0.9979], ["S", 0.8354, 0.8425, 0.1252], ["W", 0.3353, 0.5083, 0.062], ["S", 0.0017, 0.1751, 0.9976], ["S", 0.0014, 0.1755, 0.125], ["W", 0.5012, 0.8417, 0.0608], ["S", 0.169, 0.5084, 0.9979], ["S", 0.1681, 0.5091, 0.1248], ["W", 0.5011, 0.3409, 0.0618], ["S", 0.1683, 0.0089, 0.9971], ["S", 0.1704, 0.0092, 0.1238], ["W", 0.6681, 0.6753, 0.0617], ["S", 0.3355, 0.3426, 0.9978], ["S", 0.3342, 0.3415, 0.1257], ["W", 0.8347, 0.0084, 0.0615], ["S", 0.5004, 0.6739, 0.9983], ["S", 0.5018, 0.676, 0.1255], ["W", 0.668, 0.1744, 0.0612], ["S", 0.3349, 0.8414, 0.9966], ["S", 0.3359, 0.8431, 0.1243], ["W", 0.8354, 0.5088, 0.0612], ["S", 0.5028, 0.1763, 0.9972], ["S", 0.5021, 0.1743, 0.1252], ["W", 0.0018, 0.8421, 0.0612], ["S", 0.6677, 0.5077, 0.9984], ["S", 0.6686, 0.5088, 0.1253], ["W", 0.0015, 0.3417, 0.0612], ["S", 0.669, 0.0085, 0.9972], ["S", 0.6673, 0.0073, 0.1246], ["O", 0.8191, 0.3536, 0.3254], ["O", 0.4659, 0.7652, 0.8465], ["O", 0.3067, 0.895, 0.8455], ["Nb", 0.7036, 0.7227, 0.7019], ["O", 0.551, 0.0402, 0.7035], ["Nb", 0.4497, 0.9092, 0.3251], ["Nb", 0.9979, 0.8368, 0.3966], ["O", 0.8232, 0.2764, 0.4192], ["O", 0.6566, 0.6382, 0.3205], ["Nb", 0.4853, 0.6216, 0.4813], ["O", 0.6785, 0.8368, 0.7635], ["O", 0.7477, 0.1038, 0.5032], ["O", 0.7813, 0.901, 0.8551], ["O", 0.0083, 0.6724, 0.3703], ["O", 0.6548, 0.6698, 0.8988], ["Nb", 0.3035, 0.2009, 0.5953], ["O", 0.402, 0.8792, 0.4068], ["O", 0.5446, 0.7591, 0.6668], ["O", 0.0309, 0.9848, 0.2347], ["O", 0.3355, 0.3773, 0.6239], ["Nb", 0.1877, 0.2433, 0.4552], ["O", 0.6784, 0.7932, 0.5018], ["O", 0.9736, 0.135, 0.7742], ["Nb", 0.3449, 0.9911, 0.4406], ["O", 0.3962, 0.1355, 0.7611], ["O", 0.7501, 0.4548, 0.4], ["O", 0.3115, 0.1622, 0.4362], ["Nb", 0.6462, 0.2364, 0.3774], ["O", 0.2583, 0.5083, 0.7084], ["O", 0.0038, 0.2137, 0.4742], ["Nb", 0.5965, 0.1269, 0.5318], ["O", 0.8458, 0.038, 0.3148], ["O", 0.0145, 0.8411, 0.6187], ["Nb", 0.8761, 0.331, 0.634], ["O", 0.911, 0.001, 0.5566], ["O", 0.4627, 0.2385, 0.6678], ["Nb", 0.9429, 0.9732, 0.6267], ["O", 0.5988, 0.39, 0.7709], ["O", 0.0821, 0.4203, 0.7996], ["Nb", 0.4118, 0.3179, 0.7982], ["Nb", 0.9095, 0.3206, 0.4936], ["Nb", 0.9477, 0.4832, 0.3862], ["O", 0.2604, 0.292, 0.7571], ["O", 0.3033, 0.4313, 0.4705], ["Nb", 0.9013, 0.9489, 0.7854], ["Nb", 0.8201, 0.9662, 0.482], ["O", 0.1538, 0.8658, 0.4457], ["O", 0.5604, 0.9391, 0.5699], ["O", 0.4228, 0.0854, 0.3627], ["O", 0.689, 0.174, 0.6086], ["O", 0.9095, 0.8926, 0.7137], ["O", 0.0848, 0.4579, 0.3512], ["Nb", 0.8559, 0.2153, 0.2848], ["O", 0.5457, 0.6687, 0.4089], ["Nb", 0.8781, 0.6519, 0.6129], ["O", 0.2597, 0.1934, 0.2852], ["O", 0.306, 0.7139, 0.3231], ["Nb", 0.6345, 0.398, 0.693], ["O", 0.8015, 0.6084, 0.6939], ["O", 0.3273, 0.1788, 0.8511], ["O", 0.3758, 0.8714, 0.6408], ["O", 0.994, 0.4367, 0.2462], ["O", 0.5566, 0.3303, 0.3392], ["Nb", 0.3394, 0.2179, 0.3522], ["Nb", 0.6263, 0.4566, 0.5354], ["O", 0.5791, 0.4831, 0.4631], ["O", 0.0443, 0.2395, 0.277], ["O", 0.1502, 0.2178, 0.3794], ["O", 0.1894, 0.7079, 0.2312], ["Nb", 0.7171, 0.8314, 0.3501], ["O", 0.2206, 0.9023, 0.7336], ["O", 0.1173, 0.1265, 0.6394], ["O", 0.6499, 0.1019, 0.3299], ["Nb", 0.6129, 0.5197, 0.3798], ["O", 0.1457, 0.9978, 0.3535], ["O", 0.3036, 0.5059, 0.2525], ["O", 0.7443, 0.334, 0.5215], ["Nb", 0.3842, 0.5528, 0.6533], ["O", 0.3891, 0.7116, 0.5022], ["O", 0.0501, 0.9371, 0.8184], ["O", 0.7753, 0.1667, 0.2221], ["Nb", 0.5922, 0.7069, 0.8309], ["Nb", 0.6009, 0.9582, 0.6459], ["O", 0.7364, 0.9457, 0.4117], ["O", 0.5246, 0.5484, 0.5525], ["O", 0.5622, 0.1586, 0.4518], ["O", 0.7998, 0.7205, 0.408], ["O", 0.6725, 0.4629, 0.6155], ["O", 0.5797, 0.842, 0.3093], ["O", 0.5383, 0.5376, 0.6985], ["O", 0.3927, 0.9771, 0.5173], ["Nb", 0.249, 0.9901, 0.8077], ["O", 0.7626, 0.7569, 0.6274], ["Nb", 0.1896, 0.5482, 0.2831], ["O", 0.0172, 0.4977, 0.4615], ["Nb", 0.3224, 0.7832, 0.565], ["Nb", 0.1073, 0.3357, 0.7465], ["O", 0.4666, 0.5078, 0.8245], ["O", 0.9803, 0.968, 0.4504], ["O", 0.8197, 0.6154, 0.5396], ["Nb", 0.3695, 0.0242, 0.6876], ["O", 0.3088, 0.6173, 0.6013], ["O", 0.4899, 0.253, 0.5523], ["O", 0.9848, 0.3034, 0.684], ["O", 0.7569, 0.3333, 0.6965], ["O", 0.9083, 0.8698, 0.3292], ["O", 0.7486, 0.681, 0.7866], ["O", 0.4099, 0.4114, 0.3719], ["O", 0.3811, 0.9374, 0.2637], ["O", 0.7912, 0.0102, 0.6551], ["O", 0.2111, 0.1781, 0.5313], ["O", 0.285, 0.0298, 0.6194], ["O", 0.9654, 0.3241, 0.5685], ["O", 0.1475, 0.7291, 0.5568], ["Nb", 0.0448, 0.0728, 0.3026], ["O", 0.9485, 0.5256, 0.6277], ["H", 0.9925, 0.4196, 0.2075], ["H", 0.1097, 0.0306, 0.21], ["H", 0.1002, 0.7027, 0.2251], ["H", 0.2666, 0.8119, 0.2427], ["H", 0.8169, 0.8891, 0.8897], ["H", 0.7667, 0.604, 0.7917], ["H", 0.6002, 0.5745, 0.9121], ["H", 0.4057, 0.8088, 0.8461]]}, "structure_after_r2scan": {"lattice_angstrom": [[10.97, 0.0, 0.0], [-5.485, 9.5, 0.0], [0.0, 0.0, 24.496]], "sites_fractional": [["W", 0.1694, 0.6757, 0.0579], ["S", 0.8357, 0.3418, 0.9941], ["S", 0.8356, 0.3422, 0.1219], ["W", 0.3369, 0.0088, 0.0576], ["S", 0.0023, 0.6757, 0.994], ["S", 0.0025, 0.6756, 0.122], ["W", 0.1691, 0.1759, 0.0581], ["S", 0.836, 0.8429, 0.9947], ["S", 0.8356, 0.8422, 0.1226], ["W", 0.3357, 0.5083, 0.0588], ["S", 0.0021, 0.1752, 0.9941], ["S", 0.0025, 0.1757, 0.1226], ["W", 0.5022, 0.8416, 0.0579], ["S", 0.1696, 0.5086, 0.9942], ["S", 0.1689, 0.5091, 0.1221], ["W", 0.5014, 0.3407, 0.0589], ["S", 0.1691, 0.0089, 0.9939], ["S", 0.1708, 0.0092, 0.1214], ["W", 0.6687, 0.6755, 0.0586], ["S", 0.3361, 0.3423, 0.9943], ["S", 0.3351, 0.3414, 0.1229], ["W", 0.8357, 0.009, 0.0586], ["S", 0.5012, 0.6743, 0.9948], ["S", 0.5022, 0.6756, 0.1228], ["W", 0.6689, 0.1749, 0.0583], ["S", 0.336, 0.8418, 0.9935], ["S", 0.3365, 0.8426, 0.1217], ["W", 0.836, 0.5085, 0.0581], ["S", 0.503, 0.1758, 0.994], ["S", 0.5024, 0.1741, 0.1226], ["W", 0.0024, 0.8424, 0.0582], ["S", 0.6677, 0.5068, 0.9953], ["S", 0.6691, 0.5083, 0.1226], ["W", 0.0024, 0.3419, 0.0581], ["S", 0.6692, 0.0085, 0.994], ["S", 0.6678, 0.0073, 0.1221], ["O", 0.8174, 0.3558, 0.3264], ["O", 0.4685, 0.7618, 0.8507], ["O", 0.3118, 0.8948, 0.8463], ["Nb", 0.7018, 0.7238, 0.7022], ["O", 0.5498, 0.0415, 0.7038], ["Nb", 0.4479, 0.9099, 0.3254], ["Nb", 0.9976, 0.838, 0.3976], ["O", 0.8234, 0.2772, 0.4202], ["O", 0.661, 0.6417, 0.3219], ["Nb", 0.4867, 0.6226, 0.4826], ["O", 0.6738, 0.8335, 0.7642], ["O", 0.7469, 0.1036, 0.5042], ["O", 0.782, 0.9055, 0.8549], ["O", 0.009, 0.6737, 0.3716], ["O", 0.6707, 0.6717, 0.8967], ["Nb", 0.3027, 0.1998, 0.5969], ["O", 0.3944, 0.8764, 0.407], ["O", 0.5435, 0.7593, 0.6681], ["O", 0.034, 0.9867, 0.2368], ["O", 0.3358, 0.3771, 0.6248], ["Nb", 0.187, 0.2422, 0.4564], ["O", 0.6783, 0.7933, 0.5021], ["O", 0.9752, 0.1325, 0.7743], ["Nb", 0.343, 0.9914, 0.4417], ["O", 0.3912, 0.1339, 0.7613], ["O", 0.7493, 0.4546, 0.4017], ["O", 0.3132, 0.1641, 0.4374], ["Nb", 0.6452, 0.2375, 0.3785], ["O", 0.2564, 0.5073, 0.7086], ["O", 0.0034, 0.2149, 0.4756], ["Nb", 0.5955, 0.1251, 0.5327], ["O", 0.8484, 0.0409, 0.318], ["O", 0.0121, 0.8402, 0.6189], ["Nb", 0.8746, 0.3305, 0.6351], ["O", 0.9095, 0.0002, 0.5579], ["O", 0.46, 0.2384, 0.668], ["Nb", 0.9423, 0.9731, 0.628], ["O", 0.5952, 0.3869, 0.7707], ["O", 0.0794, 0.4178, 0.8001], ["Nb", 0.4103, 0.3159, 0.8008], ["Nb", 0.91, 0.3221, 0.4937], ["Nb", 0.9479, 0.4846, 0.3866], ["O", 0.2616, 0.2939, 0.7594], ["O", 0.3062, 0.4298, 0.4708], ["Nb", 0.9009, 0.9466, 0.7865], ["Nb", 0.8206, 0.968, 0.4829], ["O", 0.152, 0.8678, 0.4481], ["O", 0.5619, 0.9383, 0.5702], ["O", 0.4242, 0.0871, 0.3646], ["O", 0.6868, 0.1729, 0.6092], ["O", 0.9063, 0.8906, 0.7136], ["O", 0.0827, 0.4572, 0.3516], ["Nb", 0.8565, 0.2172, 0.2863], ["O", 0.5463, 0.6694, 0.4097], ["Nb", 0.8753, 0.6507, 0.6136], ["O", 0.2628, 0.1974, 0.2865], ["O", 0.3085, 0.7134, 0.3221], ["Nb", 0.6319, 0.3989, 0.6936], ["O", 0.7987, 0.6073, 0.6945], ["O", 0.3265, 0.1745, 0.8526], ["O", 0.376, 0.8736, 0.6402], ["O", 0.9923, 0.4334, 0.2468], ["O", 0.5577, 0.3317, 0.3393], ["Nb", 0.3407, 0.2192, 0.3528], ["Nb", 0.626, 0.4533, 0.5354], ["O", 0.5819, 0.4854, 0.4638], ["O", 0.0461, 0.2402, 0.2787], ["O", 0.1499, 0.2195, 0.3804], ["O", 0.185, 0.7038, 0.2316], ["Nb", 0.7171, 0.8354, 0.3505], ["O", 0.2221, 0.8976, 0.7354], ["O", 0.1158, 0.1273, 0.6414], ["O", 0.6505, 0.1029, 0.3323], ["Nb", 0.6146, 0.5216, 0.3804], ["O", 0.1487, 0.0006, 0.355], ["O", 0.3041, 0.5053, 0.2529], ["O", 0.7422, 0.3338, 0.5222], ["Nb", 0.383, 0.5526, 0.6538], ["O", 0.3884, 0.712, 0.5022], ["O", 0.0488, 0.9325, 0.8177], ["O", 0.7731, 0.1646, 0.2248], ["Nb", 0.5947, 0.7051, 0.8324], ["Nb", 0.5991, 0.9575, 0.6464], ["O", 0.7337, 0.9452, 0.413], ["O", 0.5237, 0.5466, 0.5528], ["O", 0.5622, 0.1564, 0.4531], ["O", 0.8026, 0.7209, 0.4105], ["O", 0.6695, 0.4637, 0.6155], ["O", 0.5823, 0.8452, 0.3091], ["O", 0.5369, 0.5377, 0.6995], ["O", 0.3918, 0.9772, 0.5189], ["Nb", 0.2495, 0.9866, 0.8093], ["O", 0.7591, 0.7558, 0.6276], ["Nb", 0.1897, 0.5463, 0.2832], ["O", 0.0179, 0.4989, 0.4626], ["Nb", 0.3211, 0.7828, 0.5648], ["Nb", 0.106, 0.3342, 0.7472], ["O", 0.4698, 0.5071, 0.8258], ["O", 0.9824, 0.974, 0.4513], ["O", 0.8202, 0.6129, 0.5401], ["Nb", 0.3679, 0.0241, 0.6892], ["O", 0.3095, 0.6182, 0.6019], ["O", 0.4881, 0.251, 0.5532], ["O", 0.9824, 0.3011, 0.6849], ["O", 0.7523, 0.3316, 0.6963], ["O", 0.9093, 0.8702, 0.3307], ["O", 0.7525, 0.6844, 0.7866], ["O", 0.4118, 0.4127, 0.3736], ["O", 0.3799, 0.9427, 0.266], ["O", 0.7888, 0.0083, 0.6564], ["O", 0.21, 0.1768, 0.533], ["O", 0.2796, 0.0268, 0.6214], ["O", 0.9619, 0.3232, 0.5695], ["O", 0.1461, 0.7275, 0.5565], ["Nb", 0.0455, 0.0744, 0.3041], ["O", 0.9468, 0.5255, 0.6289], ["H", 0.9874, 0.4162, 0.2079], ["H", 0.1071, 0.0338, 0.2096], ["H", 0.0956, 0.6949, 0.2213], ["H", 0.2561, 0.8054, 0.2419], ["H", 0.818, 0.8994, 0.8904], ["H", 0.7764, 0.6115, 0.7918], ["H", 0.6199, 0.5799, 0.9137], ["H", 0.4128, 0.8101, 0.85]]}, "definitions": "The barrier for holes is the channel's valence edge less the insulator's, and that for electrons is the insulator's conduction edge less the channel's. By our own rule, the glass's valence edge passes over one filled level for every 20 anions, which in oxides usually puts it 0.2 to 0.7 eV under the highest, and with nitrogen can put it further. Its conduction edge passes over up to as many empty levels that are spread over fewer than ten atoms.", "run_times": ["r²SCAN and HSE06 on the channel in our DFT code, 2 runs (3 to 12 atoms): 22 to 28 s each on 16 vCPUs (AMD EPYC, Intel Xeon).", "melt, quench and vibrations of the glass with PET-MAD, 6 runs (98 atoms): 1,696 to 1,790 s each on 4 vCPUs (Intel Xeon).", "r²SCAN relaxation of the glass in our DFT code, 6 runs (98 atoms): 217 to 749 s each on 16 vCPUs (AMD EPYC, Intel Xeon).", "levels of the glass in our DFT code, once with HSE06 and twice with dielectric-dependent PBE0, 6 runs (98 atoms): 242 to 459 s each on 16 vCPUs (AMD EPYC).", "melt and quench of the film with PET-MAD, 16 runs (124 atoms): 790 to 2,065 s each on 4 vCPUs (AMD EPYC, Intel Xeon).", "relaxation of the sheet on the film with PET-MAD and D3, 16 runs (160 atoms): 249 to 810 s each on 4 vCPUs (AMD EPYC, Intel Xeon).", "r²SCAN+rVV10 relaxation of the stack in our DFT code, 16 runs (160 atoms): 60 to 149 s each on 16 vCPUs (AMD EPYC, Intel Xeon)."]}